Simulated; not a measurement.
{"formula": "Zn2CoO4", "space_group": "P4_122", "property": "relaxed structure and formation energy", "method": {"name": "r²SCAN+U (U = 2.3 eV on Co)", "program": "dft", "known_error": "On oxides and halides with a U in our tests, it missed measured formation enthalpies by 0.03 eV per atom and volumes by 1% on average. Its competing phases and elements may have used any of our builds. Put on one zero, their energies agreed within 0.13 meV per atom in nine of ten, but about one magnetic run in fifty ended in another state."}, "notes": ["A learned potential took the relaxation's first steps, and DFT finished it. No distortion of lower symmetry was looked for, except any that an order of spins or orbitals brings, so the crystal may be unstable against one.", "The hull is built from a list of measured and predicted phases of these elements, in the same method. Most of those were relaxed by a learned potential and then loosely by DFT, which in a few left the potential's cell as it was.", "The energies of the metals with a U, and of O₂, F₂ and Cl₂, each have a shift that is fitted to measured formation enthalpies.", "A label such as Zn1 counts that element's sites, in the structure's order.", "The formation energy is relative to hcp Zn, Co's fitted energy and O₂'s fitted energy.", "Our list of phases has no other structure of this formula, so none was compared.", "In our tests on oxides, the gap in r²SCAN with a U missed measured ones by 0.5 eV on average, and was about as often too wide as too narrow.", "r²SCAN+U can choose the wrong magnetic order, or give one to a crystal that really has none."], "caution": "Some of these results are doubtful; see the notes after them.", "values": {"formation_energy_eV_per_atom": -1.374, "energy_above_hull_meV_per_atom": 79, "band_gap_eV": 1.09, "gap_is_direct": true, "least_direct_gap_eV": 1.09, "density_g_per_cm3": 5.97, "volume_Å3_per_atom": 10.08, "magnetic_order": "antiferromagnetic", "kind_of_order_is_decided_in_this_method": true, "net_moment_μB_per_formula_unit": 0.0, "dimensions_of_bonding": 3, "is_polar": false, "nearest_neighbours_Å": {"Co–O": 1.87, "Zn–O": 1.96}, "neighbours": {"Zn1": "6 O (2 at 2.05, 2 at 2.07 and 2 at 2.10 Å) [ZnO₆ octahedron, angles 79 to 103°]", "Zn2": "4 O at 1.96 Å [ZnO₄ tetrahedron, angles 105 to 113°]", "Co": "6 O (2 at 1.87, 2 at 1.89 and 2 at 1.90 Å) [CoO₆ octahedron, angles 81 to 95°]", "O1": "1 Co at 1.87 Å and 3 Zn (1 at 1.96, 1 at 2.05 and 1 at 2.07 Å)", "O2": "2 Co at 1.89 and 1.90 Å and 2 Zn at 1.96 and 2.10 Å"}, "shortest_distances_of_other_pairs_Å": {"Co–Co": 2.87, "Zn–Zn": 2.92, "Zn–Co": 2.93}, "lowest_mixture_of_other_formulas": [{"formula": "ZnCo2O4", "space_group": "Fd-3m", "share_of_atoms": 0.5, "formation_energy_eV_per_atom": -1.439, "structure_is_from": "the Materials Project"}, {"formula": "ZnO", "space_group": "P6_3mc", "share_of_atoms": 0.429, "formation_energy_eV_per_atom": -1.71, "structure_is_from": "the Materials Project"}, {"formula": "O2", "share_of_atoms": 0.071}], "energy_above_that_mixture_meV_per_atom": 79}, "structure": {"cell": {"a": 5.862, "c": 8.211}, "sites": [["Zn", "4a", 0, 0.25, 0], ["Zn", "4c", 0.2505, 0.2505, 0.375], ["Co", "4b", 0.5, 0.2574, 0], ["O", "8d", 0.033, 0.2735, 0.7498], ["O", "8d", 0.2718, 0.4824, 0.9813]], "relaxed_in": "r²SCAN+U (U = 2.3 eV on Co)", "before_relaxation": {"source": "a calculated one from the Alexandria database", "space_group": "P4_122", "cell": {"a": 5.948, "c": 8.318}, "sites": [["Zn", "4a", 0, 0.2505, 0], ["Zn", "4c", 0.2509, 0.2509, 0.375], ["Co", "4b", 0.5, 0.2574, 0], ["O", "8d", 0.0339, 0.2736, 0.7492], ["O", "8d", 0.2718, 0.4819, 0.9803]]}}, "notes_on_the_results": {"notes": ["Through its 6 O, Zn1 shares edges with 2 Zn and 4 Co, and corners with 6 Zn (Zn–O–Zn 115 to 118°). Through its 4 O, Zn2 shares corners with 6 Zn (Zn–O–Zn 115 to 118°) and 6 Co. Through its 6 O, Co shares edges with 4 Zn and 2 Co, and corners with 6 Zn.", "Occupations of the d shells' natural orbitals, out of 1 for each spin, with U = 2.3 eV on Co: Co, majority 1.00 × 3, 0.56, 0.52 and minority 0.99 × 2, 0.47, 0.34, 0.20.", "The electrons with a U may settle in several states, and this is the lowest that a search found in this cell.", "The band gap is direct, at Γ."]}, "run_times": {"relaxation_and_ground_state": ["The learned potential PET-OMat, first guess at the structure, which DFT may not use (28 atoms): 11 s on 4 vCPUs (AMD EPYC).", "r²SCAN+U single point, 17 runs (28 atoms): from 13 s (36 k-points, light settings) to 1.9 min (36 k-points, spin-polarised) on 4 vCPUs (AMD EPYC), summing to 14 min.", "r²SCAN+U single point, 14 runs (spin-polarised): from 14 s (56 atoms, 16 k-points, light settings) to 78 s (28 atoms, 96 k-points, light settings) on 16 vCPUs (AMD EPYC), summing to 8.9 min.", "r²SCAN+U search for the lowest filling of the orbitals, 3 runs (28 atoms, 8 k-points, spin-polarised, light settings): 29 s to 7.3 min each on 4 vCPUs (AMD EPYC), summing to 12 min.", "r²SCAN+U relaxation, 6 runs (spin-polarised): from 22 s (28 atoms, 36 k-points, 6 steps) to 6.4 min (56 atoms, 54 k-points, 11 steps) on 16 vCPUs (AMD EPYC), summing to 20 min.", "r²SCAN+U single point with band energies, 2 runs (28 atoms, 150 k-points, spin-polarised): 39 s (bands at 19 k-points) and 63 s (bands at 104 k-points) on 16 vCPUs (AMD EPYC).", "Together these used 9.8 vCPU-hours."]}}